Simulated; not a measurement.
{"formula": "CoSi2", "space_group": "Fm-3m", "property": "dilute substitutional solute", "of": {"solute": "Pt"}, "method": {"name": "r²SCAN supercell, relaxed in a fixed cell and corrected for its strain", "program": "dft", "known_error": "In pure non-magnetic metals, plain r²SCAN missed 22 measured heats of solution by 0.13 eV on average and up to 0.5, 32 changes of volume by 0.6 Å³ and up to 3.8, with transition metals' the worst, and 18 bindings with a vacancy by 0.07 eV and up to 0.2, and all three heats at saturation were 0.3 to 0.7 eV too high; no compound was checked."}, "notes": ["One atom of Pt took the place of one of Co or Si in a supercell of 60 atoms that repeats every 9.9 Å, and the atoms were relaxed in the fixed cell. Each of two unlike sites was calculated.", "No site between the atoms was calculated. Each relaxation kept its starting symmetry, so a lower form with less would have been missed. Zero-point motion and the entropy of vibrations are left out."], "caution": "Some of these results are doubtful; see the notes after them.", "structure": {"cell": {"a": 5.315}, "sites": [["Co", "4a", 0, 0, 0], ["Si", "8c", 0.25, 0.25, 0.25]], "relaxed_in": "r²SCAN", "starting_structure": "a measured one from the Crystallography Open Database"}, "values": {"replaces": "Co", "heat_of_solution_from_its_element_eV": -1.43, "chemical_potential_of_the_replaced_atom_for_that_heat_from_its_element_eV": -1.2, "heat_of_solution_at_saturation_eV": -0.02, "change_of_volume_Å3_per_solute_atom": 9.1, "strongest_binding_with_a_neighbouring_vacancy_that_is_not_rare_at_that_chemical_potential_eV": -0.13, "that_vacancy_is_of": "Co"}, "ground_state": {"method": "r²SCAN", "program": "dft", "energy_above_hull_meV_per_atom": 0, "magnetic_order": "none"}, "notes_on_the_results": {"notes": ["Its heat of solution on Co is −1.43 eV, counted from fcc Pt (space group Fm-3m), so dissolving it gives off heat. That is for the growth of the host that favours the solute most, with a chemical potential, counted from the element at 0 K, of −1.20 eV for Co, in equilibrium with elemental Si. It would be 0.76 eV on Si, in the growth that favours each. So those differences aren't site preferences. In a growth in which the host is poorest in Co, the Pt prefers the site of Co to that of Si by 2.43 eV. In a growth in which the host is poorest in Si, the Pt prefers the site of Co to that of Si by 1.69 eV. At saturation the heat on Co is −0.02 eV, with chemical potentials, counted from the elements at 0 K, of −1.41 eV for Pt and −1.20 eV for Co, in equilibrium with solid CoPtSi₄ (structure by analogy). That heat depends on how stable solid CoPtSi₄ really is, for which only a predicted structure was used. With little or no cost even then, it may dissolve far beyond the dilute limit, or form a compound that isn't listed.", "Relaxing moves the nearest atoms: 8 Si by 0.15 Å outwards on average. By the cell's stress and the host's bulk modulus, each atom of Pt would swell the crystal by 9.1 Å³, or 73% of a mean atom's volume. For the fixed cell's strain, 0.04 eV has been taken off its energy there. For so large a misfit, larger cells changed the heats by up to 0.2 eV in our tests. The Pt has next to no moment.", "Its binding energy with a vacancy of Co at 3.76 Å is −0.13 eV, so they repel. There the Pt, which is on Co, moves 0.09 Å towards the empty site. With other neighbours it is 0.57 eV for Si at 2.30 Å. Each is counted from the solute and the vacancy in cells of their own, with every cell corrected for its strain. A lone vacancy takes 0.81 eV on Co and 2.34 eV on Si, in the growth for which the heat of solution is given. A kind that takes over 0.3 eV more than the cheapest is rare, and its binding doesn't count."]}, "run_times": {"this_property": ["Choice of a supercell: 4 s on 16 vCPUs (Intel Xeon).", "r²SCAN single point, 7 runs: from 14 s (3 atoms, 3,840 k-points) to 9.5 min (59 atoms, 192 k-points) on 4 vCPUs, summing to 16 min.", "r²SCAN single point, 10 runs: from 32 s (60 atoms, 3×3×3 k-mesh, spin-polarised) to 4.8 min (59 atoms, 192 k-points) on 16 vCPUs, summing to 20 min.", "r²SCAN relaxation in a fixed cell, 9 runs (3×3×3 k-mesh): from 20 s (60 atoms, 5 steps) to 1.7 min (59 atoms, 5 steps) on 16 vCPUs (AMD EPYC), summing to 7.6 min.", "r²SCAN relaxation in a fixed cell (59 atoms, 3×3×3 k-mesh, 4 steps): 3 s on one H100 GPU.", "r²SCAN relaxation in a fixed cell, 2 runs (60 atoms, 3×3×3 k-mesh): 65 s (5 steps) and 79 s (4 steps) on 4 vCPUs.", "Together these used 8.6 vCPU-hours and 3 s of an H100.", "Its runs, timed or not, include those on the perfect crystal, but not any shared ones behind its elements' energies and its competing phases."]}}